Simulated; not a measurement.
{"formula": "Sb2SeS2", "space_group": "C2/m", "property": "dielectric response", "method": {"name": "r²SCAN perturbation theory for the field, and r²SCAN+rVV10 finite displacements for the vibrations, at 0 K", "program": "dft", "known_error": "In our tests against measurements, in r²SCAN, electronic permittivities of main-group and closed-shell compounds were typically 4% too high (65 crystals), and static ones over 40 were from 6 to 130% too high, the largest worst (8, mostly measured at room temperature)."}, "notes": ["In our tests on crystals that have gaps under 1.5 eV and no Pb or Bi, the electronic permittivity was up to 40% off.", "The indices and the reflectance, at normal incidence, hold well below the gap and above the vibrations, and the polarisability is by Clausius and Mossotti's relation. A single permittivity is a mean over directions, and the single index and the reflectance follow from the mean electronic permittivity. The principal indices are listed lowest first, and the birefringence is their spread.", "Tensors have x along a and y in the plane of a and b, and a Born tensor is that of the atom at its site's listed position, with a row for each direction of the field. An element's sites are numbered in the structure's order.", "The listed frequencies are harmonic, at Γ and transverse, with each degenerate set given once. Stability away from Γ wasn't calculated.", "The values leave out spin–orbit coupling.", "The remaining notes are on the crystal's structure and ground state.", "Without spin–orbit coupling, a narrow gap in r²SCAN+rVV10 of a compound of Sb, Te, Hg or Tl can be too wide as well as too narrow."], "caution": "Some of these results are doubtful; see the notes after them.", "structure": {"cell": {"a": 14.634, "b": 3.837, "c": 9.518, "beta": 96.96}, "sites": [["Sb", "4i", 0.0069, 0, 0.2867], ["Sb", "4i", 0.2497, 0, 0.6925], ["Se", "4i", 0.358, 0, 0.4966], ["S", "4i", 0.1495, 0, 0.1654], ["S", "4i", 0.4315, 0, 0.1451]], "relaxed_in": "r²SCAN+rVV10", "starting_structure": "a calculated one from the Alexandria database"}, "values": {"static_permittivity": 42.9, "electronic_permittivity": 10.6, "ionic_permittivity": 32.3, "refractive_index": 3.26, "principal_refractive_indices": [2.578, 3.321, 3.775], "birefringence": 1.197, "reflectance_below_the_gap": 0.282, "electronic_polarisability_Å3_per_formula_unit": 24.1, "static_permittivity_tensor": [[21.0, 0, 4.5], [0, 98.6, 0], [4.5, 0, 9.21]], "electronic_permittivity_tensor": [[10.3, 0, 1.59], [0, 14.3, 0], [1.59, 0, 7.33]], "born_charges_e": [{"site": "Sb1", "mean": 3.46, "tensor": [[3.9, 0, 0.3], [0, 5.38, 0], [0.66, 0, 1.11]]}, {"site": "Sb2", "mean": 4.1, "tensor": [[3.4, 0, 1.25], [0, 6.6, 0], [0.94, 0, 2.3]]}, {"site": "Se", "mean": -2.49, "tensor": [[-2.35, 0, -1.15], [0, -3.26, 0], [-0.54, 0, -1.87]]}, {"site": "S1", "mean": -2.52, "tensor": [[-3.07, 0, 0.07], [0, -3.76, 0], [-0.89, 0, -0.72]]}, {"site": "S2", "mean": -2.55, "tensor": [[-1.88, 0, -0.48], [0, -4.95, 0], [-0.17, 0, -0.81]]}], "infrared_active_frequencies_cm-1": [43, 54, 91, 96, 115, 150, 176, 215, 219, 246, 283, 315], "permittivity_that_each_adds": [15.1, 0.24, 1.66, 9.81, 0.31, 0.86, 2.05, 0.19, 1.2, 0.37, 0.51, 0.02], "other_optical_frequencies_cm-1": [39, 45, 51, 57, 98, 107, 117, 122, 138, 192, 214, 216, 251, 285, 314], "highest_polar_longitudinal_frequency_cm-1": 317}, "ground_state": {"method": "r²SCAN+rVV10", "program": "dft", "energy_above_hull_meV_per_atom": 57, "magnetic_order": "none"}, "notes_on_the_results": {"notes": ["The least direct gap is only 1.13 eV in r²SCAN+rVV10, whose gaps are usually too narrow, so the electronic permittivity and the figures that grow with it may be too large. In our tests r²SCAN's ε∞ was 7% above measurement in GaAs, but 29% in Cu₂O, whose band edge has d states.", "Of the 32.3 that the ions add to the mean permittivity, 15.1 comes from the vibration at 43 cm⁻¹ (kinetic energy 91% Sb) and 9.81 from that at 96 cm⁻¹ (64% Se and 31% Sb). The polar vibrations' mean frequency, weighted by what each adds and taken over inverse squares, is 58 cm⁻¹.", "The lowest optical vibration's kinetic energy is 97% Sb, and the highest one's 81% S and 19% Sb.", "The structure's symmetry forbids piezoelectricity.", "The remaining notes are on the crystal's structure and ground state.", "The crystal's relaxation began in space group P-1 with 10 atoms in the primitive cell, and ended within 0.03 Å of the higher symmetry of space group C2/m.", "Started from a learned potential's guess instead, DFT relaxes the crystal into another form, with space group C2/m and 25.88 Å³ per atom, which is 13 meV per atom lower, and which the energy above the hull doesn't count."]}, "run_times": {"this_property": ["r²SCAN+rVV10 finite-difference Γ-point phonons with their ground state (10 atoms, 96 k-points): 2.6 min on 16 vCPUs (AMD EPYC).", "r²SCAN DFPT permittivity and Born charges with their ground state (10 atoms, 96 k-points, further k-points of its own for the field's response): 56 s on 16 vCPUs (AMD EPYC).", "Together these used 56 vCPU-minutes."]}}